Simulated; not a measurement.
{"formula": "HfNiSi3", "space_group": "Cmmm", "property": "orbital make-up of the electronic states", "method": {"name": "r²SCAN, with Löwdin's projections of the states", "program": "our DFT code", "known_error": "In our tests on 61 crystals, our DFT code and VASP agreed within 0.05 eV on a centre and 1 point on a share nine times in ten, but another choice of orbitals often changes a share by 10 to 60% of itself, and typically moves a centre by 0.1 eV, or by 0.3 for an early metal's d and 0.7 for a metal's p."}, "notes": ["Our DFT code projects the states on free atoms' orbitals, made orthogonal by Löwdin's method, and our own script averages over energy, so counts and shares are approximate.", "A shell's centre is the mean energy of the middle 80% of its filled states, over all its element's atoms, and its marks are the means around their 10% and 90% points. Its count includes its share of the bonds, so a formally empty shell has one too.", "Energies are from the Fermi level, and states are counted down to −12 eV, or −17 for Hf 5d and Si 3p. A shell may have gaps between its marks, so its centre is a mean and needn't be a level. Weight in a distant band can pull a mark far out, and the centre too.", "Densities of states are of both spins, and are converged to about 5%, except beside narrow peaks and in dips. Those at the Fermi level are averaged over about 0.1 eV, so beside a steep edge they take in its tail.", "The rest of the states lies in shells that aren't named, such as most elements' outer s, or in no orbital, as between the atoms. Most metals' empty p shells aren't projected on, so their neighbours' counts and shares take in part of that weight.", "These states are calculated without spin–orbit coupling, which would split Hf 5d."], "values": {"filled_shells": {"Hf 5d": {"electrons_per_atom": 3.3, "centre_eV": -3.59, "lower_mark_eV": -8.6, "upper_mark_eV": -1.0}, "Ni 3d": {"electrons_per_atom": 8.9, "centre_eV": -3.98, "lower_mark_eV": -5.7, "upper_mark_eV": -2.3}, "Si 3p": {"electrons_per_atom": 2.9, "centre_eV": -5.17, "lower_mark_eV": -9.8, "upper_mark_eV": -2.0}}, "states_at_the_fermi_level_per_eV_per_atom": 0.18, "mean_states_per_eV_per_atom_in_ranges_from_the_fermi_level": {"−1.5 to 0 eV": 0.18, "−0.3 to 0 eV": 0.14, "0 to 0.3 eV": 0.25, "0 to 1.5 eV": 0.45}, "shares_at_the_fermi_level_percent": {"Hf 5d": 38, "Si 3p": 33, "Ni 3d": 13, "the rest": 16}, "states_at_the_fermi_level_per_eV_per_atom_of_its_element": {"Hf 5d": 0.34, "Ni 3d": 0.11, "Si 3p": 0.099}}, "structure": {"cell": {"a": 3.882, "b": 20.124, "c": 3.762}, "sites": [["Hf", "4i", 0, 0.1731, 0], ["Ni", "4j", 0, 0.3863, 0.5], ["Si", "4i", 0, 0.4422, 0], ["Si", "4j", 0, 0.0584, 0.5], ["Si", "4j", 0, 0.2797, 0.5]], "relaxed_in": "r²SCAN", "starting_structure": "a calculated one from the Alexandria database"}, "ground_state": {"method": "r²SCAN", "program": "our DFT code", "energy_above_hull_meV_per_atom": 31, "magnetic_order": "none"}, "notes_on_the_results": {"notes": ["Within 1.5 eV of the Fermi level the density of states, per eV and atom and averaged over about 0.1 eV, is highest (0.62) at +1.45 eV. Within 1.5 eV of the Fermi level it is lowest (0.12) at −0.55 eV.", "The remaining notes are on the crystal's structure and ground state.", "The crystal's relaxation began in space group P2/m with 10 atoms in the primitive cell, and ended within 0.03 Å of the higher symmetry of space group Cmmm."]}, "run_times": {"this_property": ["Our DFT code, r²SCAN single point with density of states (10 atoms, 360 k-points, 2,142-point k-mesh for the density of states): 37 s on 16 vCPUs (AMD EPYC)."]}}